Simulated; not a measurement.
{"formula": "Sc6C2ON2", "space_group": "C2/m", "property": "orbital make-up of the electronic states", "method": {"name": "r²SCAN, with Löwdin's projections of the states", "program": "our DFT code", "known_error": "In our tests on 61 crystals, our DFT code and VASP agreed within 0.05 eV on a centre and 1 point on a share nine times in ten, but another choice of orbitals often changes a share by 10 to 60% of itself, and typically moves a centre by 0.1 eV, or by 0.3 for an early metal's d and 0.7 for a metal's p."}, "notes": ["Our DFT code projects the states on free atoms' orbitals, made orthogonal by Löwdin's method, and our own script averages over energy, so counts and shares are approximate.", "A shell's centre is the mean energy of the middle 80% of its filled states, over all its element's atoms, and its marks are the means around their 10% and 90% points. Its count includes its share of the bonds, so a formally empty shell has one too.", "What a shell has below the lowest energy that is counted, as in the 2s bands of N, O and F, is left out, so its count can be short.", "Energies are from the Fermi level, and states are counted down to −12 eV. A shell may have gaps between its marks, so its centre is a mean and needn't be a level. Weight in a distant band can pull a mark far out, and the centre too.", "Densities of states are of both spins, and are converged to about 5%, except beside narrow peaks and in dips. Those at the Fermi level are averaged over about 0.1 eV, so beside a steep edge they take in its tail.", "The rest of the states lies in shells that aren't named, such as most elements' outer s, or in no orbital, as between the atoms. Most metals' empty p shells aren't projected on, so their neighbours' counts and shares take in part of that weight.", "The d shell of Sc is wide enough to take in part of the neighbours' states, so its weight in the filled states and at the Fermi level can be too high."], "structure": {"cell": {"a": 5.626, "b": 9.732, "c": 5.587, "beta": 109.45}, "sites": [["Sc", "4i", 0.2377, 0, 0.763], ["Sc", "8j", 0.2457, 0.1773, 0.2497], ["C", "4g", 0, 0.3345, 0], ["O", "2a", 0, 0, 0], ["N", "4h", 0, 0.1653, 0.5]], "relaxed_in": "r²SCAN", "starting_structure": "a calculated one from the Alexandria database"}, "values": {"filled_shells": {"Sc 3d": {"electrons_per_atom": 1.6, "centre_eV": -2.64, "lower_mark_eV": -6.7, "upper_mark_eV": -0.5}, "C 2p": {"electrons_per_atom": 3.5, "centre_eV": -1.9, "lower_mark_eV": -3.3, "upper_mark_eV": -1.1}, "O 2p": {"electrons_per_atom": 5.0, "centre_eV": -5.6, "lower_mark_eV": -5.8, "upper_mark_eV": -4.3}, "N 2p": {"electrons_per_atom": 4.3, "centre_eV": -3.43, "lower_mark_eV": -4.2, "upper_mark_eV": -2.2}}, "states_at_the_fermi_level_per_eV_per_atom": 0.21, "mean_states_per_eV_per_atom_in_ranges_from_the_fermi_level": {"−1.5 to 0 eV": 0.35, "−0.3 to 0 eV": 0.49, "0 to 0.3 eV": 0.12, "0 to 1.5 eV": 0.24}, "shares_at_the_fermi_level_percent": {"Sc 3d": 68, "C 2p": 9, "N 2p": 1, "O 2p": 1, "the rest": 21}, "states_at_the_fermi_level_per_eV_per_atom_of_its_element": {"Sc 3d": 0.27, "C 2p": 0.1, "O 2p": 0.015, "N 2p": 0.016}}, "ground_state": {"method": "r²SCAN", "program": "our DFT code", "energy_above_hull_meV_per_atom": 13, "magnetic_order": "none"}, "notes_on_the_results": {"notes": ["Within 1.5 eV of the Fermi level the density of states, per eV and atom and averaged over about 0.1 eV, is highest (0.82) at −1.35 eV. It stays above half of that from −2.53 to −1.07 eV, which reaches beyond those 1.5 eV. Within 1.5 eV of the Fermi level it is lowest (0.007) at −0.70 eV."]}, "run_times": {"this_property": ["Our DFT code, r²SCAN single point with density of states (11 atoms, 448 k-points, 2,548-point k-mesh for the density of states): 32 s on 16 vCPUs (AMD EPYC)."]}}